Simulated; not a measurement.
{"material": "amorphous P₀.₇Si₀.₃O₂.₃₅ on GaN", "family": "amorphous insulators on GaN and silicon carbide", "design": {"channel": "GaN", "host": "P", "guest": "Si", "share": 0.3, "nitrogen": 0}, "what": "one periodic stack of amorphous P₀.₇Si₀.₃O₂.₃₅ and GaN(0001), with two interfaces", "formula": "Ga120H18N120O89P24Si10", "method": "Quenched from the melt with the learned potential PET-MAD, and partly relaxed in r²SCAN with the channel's inner planes held. The barriers use this stack's line-up, HSE06 edges for the channel, and dielectric-dependent PBE0 edges for the vibrating glass. The channel is two mirrored halves, whose backs are capped with hydrogen and face each other across a gap.", "check_against_measurements": {"summary": "Barriers for holes were compared with 18 photoemission values from three groups, mostly of simple oxides on GaN. A change of insulator within one group's values was 0.63 eV off, against 1.03 eV for predicting no change, but among the metal oxides alone it was hardly better than predicting no change. Barriers for electrons failed the same check (1.6 eV off, no better than no change), and oxynitrides, the interface's own dipole and the other properties are unchecked.", "properties": {"barrier for holes": {"bar": "missed, with an error in a change of 0.63 eV, where 0.5 was allowed and predicting no change gives 1.03", "least_change_taken_as_resolved": "0.65 eV"}}, "failed": {"barrier for electrons": "an error in a change of 1.63 eV, against a bar of 0.50 and 1.60 for predicting no change"}}, "known_limit": "Against 12 measured cases on GaN and SiC, ten of this method's conduction edges were within about 0.8 eV, as often high as low. MgO's was about 3 eV too low, and that of an oxide of Al and Ti 1.5 eV too high. So a change in the barrier for electrons between insulators was no better than predicting none.", "caveats": ["By our own rule, a cell is partly crystallised if its cations' strongest Bragg peak is over half a perfect crystal's. Glassy ones have 0.15 to 0.4 of it, and some lie between.", "The hybrid's gaps of these glasses can miss those of real films by about 2 eV either way. Silica's is 9.9 eV against a measured 8.9 (Afanas'ev and Stesmans, 2000), and MgO's barriers on GaN are 2.3 eV for holes and 0.1 for electrons, against a measured 1.2 and 2.8 (Supardan and colleagues, 2019)."], "quench_ps": 13.8, "partly_crystallised": false, "strongest_bragg_peak_of_the_cations": 0.285, "barriers_ev": {"electrons": null, "holes": null}, "r2scan_gap_at_one_k_point_ev": 0.056, "largest_force_left_ev_angstrom": 0.097, "structure_from_learned_potential": {"lattice_angstrom": [[9.567, 5.524, 0.0], [-9.567, 5.524, 0.0], [0.0, 0.0, 49.152]], "sites_fractional": [["Ga", 0.0067, 0.5065, 0.5661], ["Ga", 0.1657, 0.8353, 0.5718], ["Ga", 0.9968, 0.0038, 0.5723], ["Ga", 0.1606, 0.3363, 0.5721], ["Ga", 0.3355, 0.6701, 0.5695], ["Ga", 0.3345, 0.1721, 0.5713], ["Ga", 0.4989, 0.4937, 0.5714], ["Ga", 0.6676, 0.8294, 0.5695], ["Ga", 0.4954, 0.0005, 0.5684], ["Ga", 0.6582, 0.3295, 0.5703], ["Ga", 0.8305, 0.6539, 0.5739], ["Ga", 0.8279, 0.1646, 0.5686], ["N", 0.1757, 0.6774, 0.5556], ["N", 0.3273, 0.0016, 0.5577], ["N", 0.1628, 0.1691, 0.5595], ["N", 0.3314, 0.4996, 0.5594], ["N", 0.504, 0.835, 0.5574], ["N", 0.4967, 0.3321, 0.5555], ["N", 0.669, 0.662, 0.5591], ["N", 0.8316, 0.998, 0.5574], ["N", 0.663, 0.1651, 0.5573], ["N", 0.831, 0.4951, 0.5575], ["N", 0.9936, 0.8307, 0.5613], ["N", 0.9957, 0.3323, 0.5569], ["Ga", 0.1689, 0.6694, 0.5167], ["Ga", 0.3318, 0.0006, 0.5179], ["Ga", 0.1667, 0.1672, 0.5188], ["Ga", 0.3334, 0.4994, 0.5185], ["Ga", 0.5008, 0.8336, 0.5175], ["Ga", 0.4993, 0.333, 0.5172], ["Ga", 0.6671, 0.665, 0.5185], ["Ga", 0.8334, 0.9993, 0.5176], ["Ga", 0.6662, 0.1671, 0.5175], ["Ga", 0.8316, 0.4993, 0.5177], ["Ga", 0.9986, 0.8326, 0.5191], ["Ga", 0.9999, 0.3327, 0.5172], ["N", 0.0, 0.5, 0.505], ["N", 0.1667, 0.8333, 0.505], ["N", 0.0, 0.0, 0.505], ["N", 0.1667, 0.3333, 0.505], ["N", 0.3333, 0.6667, 0.505], ["N", 0.3333, 0.1667, 0.505], ["N", 0.5, 0.5, 0.505], ["N", 0.6667, 0.8333, 0.505], ["N", 0.5, 0.0, 0.505], ["N", 0.6667, 0.3333, 0.505], ["N", 0.8333, 0.6667, 0.505], ["N", 0.8333, 0.1667, 0.505], ["Ga", 0.0, 0.5, 0.4652], ["Ga", 0.1667, 0.8333, 0.4652], ["Ga", 0.0, 0.0, 0.4652], ["Ga", 0.1667, 0.3333, 0.4652], ["Ga", 0.3333, 0.6667, 0.4652], ["Ga", 0.3333, 0.1667, 0.4652], ["Ga", 0.5, 0.5, 0.4652], ["Ga", 0.6667, 0.8333, 0.4652], ["Ga", 0.5, 0.0, 0.4652], ["Ga", 0.6667, 0.3333, 0.4652], ["Ga", 0.8333, 0.6667, 0.4652], ["Ga", 0.8333, 0.1667, 0.4652], ["N", 0.1667, 0.6667, 0.4521], ["N", 0.3333, 1.0, 0.4521], ["N", 0.1667, 0.1667, 0.4521], ["N", 0.3333, 0.5, 0.4521], ["N", 0.5, 0.8333, 0.4521], ["N", 0.5, 0.3333, 0.4521], ["N", 0.6667, 0.6667, 0.4521], ["N", 0.8333, 1.0, 0.4521], ["N", 0.6667, 0.1667, 0.4521], ["N", 0.8333, 0.5, 0.4521], ["N", 0.0, 0.8333, 0.4521], ["N", 1.0, 0.3333, 0.4521], ["Ga", 0.1667, 0.6667, 0.4123], ["Ga", 0.3333, 1.0, 0.4123], ["Ga", 0.1667, 0.1667, 0.4123], ["Ga", 0.3333, 0.5, 0.4123], ["Ga", 0.5, 0.8333, 0.4123], ["Ga", 0.5, 0.3333, 0.4123], ["Ga", 0.6667, 0.6667, 0.4123], ["Ga", 0.8333, 1.0, 0.4123], ["Ga", 0.6667, 0.1667, 0.4123], ["Ga", 0.8333, 0.5, 0.4123], ["Ga", 0.0, 0.8333, 0.4123], ["Ga", 1.0, 0.3333, 0.4123], ["N", 0.0, 0.5, 0.3993], ["N", 0.1667, 0.8333, 0.3993], ["N", 0.0, 0.0, 0.3993], ["N", 0.1667, 0.3333, 0.3993], ["N", 0.3333, 0.6667, 0.3993], ["N", 0.3333, 0.1667, 0.3993], ["N", 0.5, 0.5, 0.3993], ["N", 0.6667, 0.8333, 0.3993], ["N", 0.5, 0.0, 0.3993], ["N", 0.6667, 0.3333, 0.3993], ["N", 0.8333, 0.6667, 0.3993], ["N", 0.8333, 0.1667, 0.3993], ["Ga", 0.0, 0.5, 0.3595], ["Ga", 0.1667, 0.8333, 0.3595], ["Ga", 0.0, 0.0, 0.3595], ["Ga", 0.1667, 0.3333, 0.3595], ["Ga", 0.3333, 0.6667, 0.3595], ["Ga", 0.3333, 0.1667, 0.3595], ["Ga", 0.5, 0.5, 0.3595], ["Ga", 0.6667, 0.8333, 0.3595], ["Ga", 0.5, 0.0, 0.3595], ["Ga", 0.6667, 0.3333, 0.3595], ["Ga", 0.8333, 0.6667, 0.3595], ["Ga", 0.8333, 0.1667, 0.3595], ["N", 0.1667, 0.6667, 0.3465], ["N", 0.3333, 1.0, 0.3465], ["N", 0.1667, 0.1667, 0.3465], ["N", 0.3333, 0.5, 0.3465], ["N", 0.5, 0.8333, 0.3465], ["N", 0.5, 0.3333, 0.3465], ["N", 0.6667, 0.6667, 0.3465], ["N", 0.8333, 1.0, 0.3465], ["N", 0.6667, 0.1667, 0.3465], ["N", 0.8333, 0.5, 0.3465], ["N", 0.0, 0.8333, 0.3465], ["N", 1.0, 0.3333, 0.3465], ["H", 0.3333, 1.0, 0.3257], ["H", 0.1667, 0.1667, 0.3257], ["H", 0.3333, 0.5, 0.3257], ["H", 0.5, 0.8333, 0.3257], ["H", 0.6667, 0.6667, 0.3257], ["H", 0.6667, 0.1667, 0.3257], ["H", 0.8333, 0.5, 0.3257], ["H", 0.0, 0.8333, 0.3257], ["H", 1.0, 0.3333, 0.3257], ["Ga", 0.995, 0.4931, 0.0003], ["Ga", 0.1729, 0.8352, 0.002], ["Ga", 0.0037, 0.9966, 0.9988], ["Ga", 0.1701, 0.3351, 0.002], ["Ga", 0.3381, 0.6717, 0.0007], ["Ga", 0.3381, 0.168, 0.0061], ["Ga", 0.5059, 0.5088, 0.9993], ["Ga", 0.6695, 0.8324, 0.0002], ["Ga", 0.5118, 0.0061, 0.999], ["Ga", 0.6666, 0.3332, 0.0007], ["Ga", 0.8474, 0.6743, 0.9986], ["Ga", 0.8375, 0.1652, 0.0035], ["N", 0.1642, 0.6622, 0.0123], ["N", 0.3435, 0.0033, 0.0132], ["N", 0.1684, 0.1654, 0.0127], ["N", 0.3362, 0.5033, 0.0129], ["N", 0.5051, 0.8382, 0.0133], ["N", 0.5009, 0.3395, 0.0132], ["N", 0.6769, 0.6683, 0.0124], ["N", 0.8385, 0.9973, 0.0128], ["N", 0.6731, 0.1712, 0.0142], ["N", 0.833, 0.5019, 0.0122], ["N", 0.0067, 0.8366, 0.0144], ["N", 0.0051, 0.3344, 0.0144], ["Ga", 0.166, 0.6654, 0.0527], ["Ga", 0.3351, 0.9991, 0.0536], ["Ga", 0.165, 0.1656, 0.0535], ["Ga", 0.3343, 0.501, 0.0529], ["Ga", 0.5012, 0.8346, 0.0528], ["Ga", 0.5016, 0.3361, 0.0535], ["Ga", 0.6689, 0.6671, 0.0524], ["Ga", 0.8339, 0.9986, 0.0529], ["Ga", 0.6669, 0.167, 0.0534], ["Ga", 0.8334, 0.5011, 0.0525], ["Ga", 0.9999, 0.8334, 0.0533], ["Ga", 0.0006, 0.3341, 0.0537], ["N", 0.0, 0.5, 0.0659], ["N", 0.1667, 0.8333, 0.0659], ["N", 0.0, 0.0, 0.0659], ["N", 0.1667, 0.3333, 0.0659], ["N", 0.3333, 0.6667, 0.0659], ["N", 0.3333, 0.1667, 0.0659], ["N", 0.5, 0.5, 0.0659], ["N", 0.6667, 0.8333, 0.0659], ["N", 0.5, 0.0, 0.0659], ["N", 0.6667, 0.3333, 0.0659], ["N", 0.8333, 0.6667, 0.0659], ["N", 0.8333, 0.1667, 0.0659], ["Ga", 0.0, 0.5, 0.1057], ["Ga", 0.1667, 0.8333, 0.1057], ["Ga", 0.0, 0.0, 0.1057], ["Ga", 0.1667, 0.3333, 0.1057], ["Ga", 0.3333, 0.6667, 0.1057], ["Ga", 0.3333, 0.1667, 0.1057], ["Ga", 0.5, 0.5, 0.1057], ["Ga", 0.6667, 0.8333, 0.1057], ["Ga", 0.5, 0.0, 0.1057], ["Ga", 0.6667, 0.3333, 0.1057], ["Ga", 0.8333, 0.6667, 0.1057], ["Ga", 0.8333, 0.1667, 0.1057], ["N", 0.1667, 0.6667, 0.1187], ["N", 0.3333, 1.0, 0.1187], ["N", 0.1667, 0.1667, 0.1187], ["N", 0.3333, 0.5, 0.1187], ["N", 0.5, 0.8333, 0.1187], ["N", 0.5, 0.3333, 0.1187], ["N", 0.6667, 0.6667, 0.1187], ["N", 0.8333, 1.0, 0.1187], ["N", 0.6667, 0.1667, 0.1187], ["N", 0.8333, 0.5, 0.1187], ["N", 0.0, 0.8333, 0.1187], ["N", 1.0, 0.3333, 0.1187], ["Ga", 0.1667, 0.6667, 0.1585], ["Ga", 0.3333, 1.0, 0.1585], ["Ga", 0.1667, 0.1667, 0.1585], ["Ga", 0.3333, 0.5, 0.1585], ["Ga", 0.5, 0.8333, 0.1585], ["Ga", 0.5, 0.3333, 0.1585], ["Ga", 0.6667, 0.6667, 0.1585], ["Ga", 0.8333, 1.0, 0.1585], ["Ga", 0.6667, 0.1667, 0.1585], ["Ga", 0.8333, 0.5, 0.1585], ["Ga", 0.0, 0.8333, 0.1585], ["Ga", 1.0, 0.3333, 0.1585], ["N", 0.0, 0.5, 0.1715], ["N", 0.1667, 0.8333, 0.1715], ["N", 0.0, 0.0, 0.1715], ["N", 0.1667, 0.3333, 0.1715], ["N", 0.3333, 0.6667, 0.1715], ["N", 0.3333, 0.1667, 0.1715], ["N", 0.5, 0.5, 0.1715], ["N", 0.6667, 0.8333, 0.1715], ["N", 0.5, 0.0, 0.1715], ["N", 0.6667, 0.3333, 0.1715], ["N", 0.8333, 0.6667, 0.1715], ["N", 0.8333, 0.1667, 0.1715], ["Ga", 0.0, 0.5, 0.2114], ["Ga", 0.1667, 0.8333, 0.2114], ["Ga", 0.0, 0.0, 0.2114], ["Ga", 0.1667, 0.3333, 0.2114], ["Ga", 0.3333, 0.6667, 0.2114], ["Ga", 0.3333, 0.1667, 0.2114], ["Ga", 0.5, 0.5, 0.2114], ["Ga", 0.6667, 0.8333, 0.2114], ["Ga", 0.5, 0.0, 0.2114], ["Ga", 0.6667, 0.3333, 0.2114], ["Ga", 0.8333, 0.6667, 0.2114], ["Ga", 0.8333, 0.1667, 0.2114], ["N", 0.1667, 0.6667, 0.2244], ["N", 0.3333, 1.0, 0.2244], ["N", 0.1667, 0.1667, 0.2244], ["N", 0.3333, 0.5, 0.2244], ["N", 0.5, 0.8333, 0.2244], ["N", 0.5, 0.3333, 0.2244], ["N", 0.6667, 0.6667, 0.2244], ["N", 0.8333, 1.0, 0.2244], ["N", 0.6667, 0.1667, 0.2244], ["N", 0.8333, 0.5, 0.2244], ["N", 0.0, 0.8333, 0.2244], ["N", 1.0, 0.3333, 0.2244], ["H", 0.3333, 1.0, 0.2451], ["H", 0.1667, 0.1667, 0.2451], ["H", 0.3333, 0.5, 0.2451], ["H", 0.5, 0.8333, 0.2451], ["H", 0.6667, 0.6667, 0.2451], ["H", 0.6667, 0.1667, 0.2451], ["H", 0.8333, 0.5, 0.2451], ["H", 0.0, 0.8333, 0.2451], ["H", 1.0, 0.3333, 0.2451], ["O", 0.6783, 0.8044, 0.6075], ["O", 0.0022, 0.7936, 0.7014], ["O", 0.5925, 0.6902, 0.7565], ["P", 0.4976, 0.3276, 0.62], ["O", 0.8846, 0.4559, 0.8823], ["O", 0.216, 0.3011, 0.9163], ["O", 0.8027, 0.1276, 0.6062], ["P", 0.8807, 0.2875, 0.9485], ["O", 0.1132, 0.916, 0.7467], ["P", 0.6593, 0.8333, 0.6366], ["O", 0.9713, 0.2192, 0.645], ["O", 0.6554, 0.8126, 0.9635], ["P", 0.9335, 0.169, 0.8578], ["P", 0.0094, 0.9001, 0.6762], ["O", 0.3451, 0.7255, 0.9652], ["O", 0.788, 0.1298, 0.8455], ["O", 0.7904, 0.4027, 0.7336], ["P", 0.5945, 0.6798, 0.9451], ["O", 0.8567, 0.8078, 0.7401], ["Si", 0.8674, 0.4478, 0.812], ["O", 0.5613, 0.3031, 0.7069], ["O", 0.7312, 0.313, 0.8233], ["O", 0.3032, 0.8273, 0.6443], ["P", 0.8975, 0.504, 0.7527], ["O", 0.255, 0.4747, 0.8809], ["P", 0.5241, 0.6854, 0.6876], ["O", 0.691, 0.8724, 0.8026], ["O", 0.4967, 0.5494, 0.9634], ["O", 0.6139, 0.3023, 0.6061], ["O", 0.0141, 0.107, 0.8406], ["O", 0.3168, 0.8744, 0.825], ["Si", 0.1207, 0.8723, 0.8885], ["O", 0.9268, 0.1349, 0.8866], ["P", 0.6866, 0.4402, 0.7085], ["O", 0.0391, 0.0317, 0.6885], ["O", 0.4858, 0.1537, 0.923], ["O", 0.4191, 0.7774, 0.7864], ["O", 0.5164, 0.4689, 0.6073], ["O", 0.9242, 0.4143, 0.6331], ["O", 0.4896, 0.6125, 0.8008], ["O", 0.1225, 0.595, 0.8597], ["O", 0.3157, 0.9485, 0.7748], ["O", 0.8657, 0.1328, 0.7859], ["O", 0.2298, 0.519, 0.9366], ["O", 0.1109, 0.3692, 0.6073], ["O", 0.4795, 0.6966, 0.9268], ["Si", 0.1185, 0.5216, 0.7833], ["P", 0.2836, 0.9321, 0.7427], ["O", 0.241, 0.4828, 0.7814], ["O", 0.2767, 0.9254, 0.8766], ["O", 0.1608, 0.306, 0.9644], ["Si", 0.1472, 0.1006, 0.8544], ["O", 0.6737, 0.5441, 0.7296], ["P", 0.1613, 0.8272, 0.6396], ["O", 0.3531, 0.2082, 0.6076], ["O", 0.3645, 0.0636, 0.7282], ["O", 0.0018, 0.3135, 0.928], ["O", 0.0078, 0.7207, 0.8759], ["O", 0.1601, 0.6797, 0.7905], ["O", 0.4451, 0.9679, 0.6051], ["O", 0.1842, 0.8724, 0.9655], ["P", 0.7235, 0.0135, 0.7866], ["P", 0.9878, 0.8025, 0.7323], ["O", 0.2844, 0.7497, 0.916], ["O", 0.668, 0.7631, 0.7045], ["Si", 0.1689, 0.4798, 0.854], ["O", 0.5174, 0.0973, 0.8479], ["O", 0.4595, 0.7727, 0.6856], ["O", 0.8613, 0.1668, 0.9663], ["O", 0.8414, 0.5867, 0.6119], ["P", 0.313, 0.3755, 0.8887], ["O", 0.0219, 0.4783, 0.7554], ["Si", 0.3461, 0.9952, 0.8466], ["O", 0.9316, 0.4236, 0.9644], ["O", 0.0769, 0.8549, 0.9213], ["O", 0.3602, 0.7046, 0.6075], ["O", 0.746, 0.2425, 0.9323], ["O", 0.5052, 0.3293, 0.6496], ["O", 0.063, 0.5913, 0.6003], ["O", 0.7923, 0.9761, 0.6454], ["O", 0.6956, 0.6689, 0.928], ["P", 0.8921, 0.0939, 0.6248], ["O", 0.8379, 0.4989, 0.7821], ["O", 0.6171, 0.7147, 0.6558], ["O", 0.6375, 0.9348, 0.7616], ["O", 0.9628, 0.6585, 0.7437], ["O", 0.5552, 0.051, 0.9627], ["Si", 0.6883, 0.6965, 0.7321], ["O", 0.4557, 0.5349, 0.6927], ["P", 0.9555, 0.5616, 0.6225], ["Si", 0.3094, 0.8247, 0.7936], ["O", 0.9118, 0.5702, 0.8354], ["O", 0.6092, 0.3001, 0.9651], ["O", 0.985, 0.0513, 0.6099], ["O", 0.6224, 0.0561, 0.8034], ["O", 0.1582, 0.4748, 0.6558], ["O", 0.0297, 0.3295, 0.8514], ["O", 0.1623, 0.919, 0.6626], ["P", 0.0611, 0.3816, 0.6356], ["O", 0.7896, 0.5199, 0.6872], ["O", 0.4592, 0.4415, 0.8956], ["O", 0.2546, 0.07, 0.8376], ["O", 0.0434, 0.6712, 0.6457], ["O", 0.3306, 0.355, 0.8124], ["O", 0.0021, 0.4309, 0.8066], ["P", 0.9721, 0.5751, 0.8649], ["O", 0.1531, 0.8677, 0.6107], ["O", 0.2471, 0.2532, 0.8689], ["O", 0.079, 0.9845, 0.8782], ["O", 0.2788, 0.5406, 0.8297], ["O", 0.9059, 0.816, 0.6554], ["O", 0.5477, 0.8837, 0.6383], ["P", 0.1567, 0.3612, 0.9367], ["Si", 0.6619, 0.1484, 0.8307], ["P", 0.5827, 0.1797, 0.945], ["O", 0.2489, 0.7903, 0.7341], ["P", 0.048, 0.8499, 0.952], ["O", 0.9257, 0.7093, 0.9626], ["Si", 0.5593, 0.7673, 0.7811], ["P", 0.3392, 0.6891, 0.935], ["O", 0.0225, 0.9698, 0.9614], ["P", 0.412, 0.842, 0.6222], ["P", 0.3433, 0.4892, 0.8055]]}, "structure_after_r2scan": {"lattice_angstrom": [[9.567, 5.524, 0.0], [-9.567, 5.524, 0.0], [0.0, 0.0, 49.152]], "sites_fractional": [["Ga", 0.0061, 0.5055, 0.5661], ["Ga", 0.1647, 0.8343, 0.5726], ["Ga", 0.9964, 0.0029, 0.5723], ["Ga", 0.1606, 0.3356, 0.5726], ["Ga", 0.3351, 0.6708, 0.5706], ["Ga", 0.334, 0.1707, 0.5709], ["Ga", 0.4989, 0.4925, 0.5722], ["Ga", 0.6668, 0.8288, 0.57], ["Ga", 0.4952, 0.9998, 0.569], ["Ga", 0.6584, 0.3289, 0.5699], ["Ga", 0.83, 0.6532, 0.5741], ["Ga", 0.8275, 0.1631, 0.5686], ["N", 0.1758, 0.6772, 0.5557], ["N", 0.3268, 1.0, 0.5577], ["N", 0.1622, 0.1688, 0.5593], ["N", 0.3317, 0.5002, 0.5599], ["N", 0.5033, 0.8342, 0.5576], ["N", 0.4965, 0.3322, 0.5553], ["N", 0.6683, 0.6612, 0.5592], ["N", 0.831, 0.9965, 0.5572], ["N", 0.6626, 0.1636, 0.5571], ["N", 0.831, 0.495, 0.5572], ["N", 0.9936, 0.8302, 0.5611], ["N", 0.9957, 0.3315, 0.557], ["Ga", 0.1695, 0.6699, 0.517], ["Ga", 0.3317, 0.0001, 0.5182], ["Ga", 0.1664, 0.1673, 0.5189], ["Ga", 0.3334, 0.4997, 0.519], ["Ga", 0.5006, 0.8334, 0.5179], ["Ga", 0.4993, 0.3332, 0.5172], ["Ga", 0.6671, 0.6649, 0.5189], ["Ga", 0.8332, 0.999, 0.5178], ["Ga", 0.6659, 0.1667, 0.5176], ["Ga", 0.8317, 0.4995, 0.5178], ["Ga", 0.9986, 0.8324, 0.5194], ["Ga", 0.9999, 0.3326, 0.5174], ["N", 0.0, 0.5, 0.505], ["N", 0.1667, 0.8333, 0.505], ["N", 0.0, 0.0, 0.505], ["N", 0.1667, 0.3333, 0.505], ["N", 0.3333, 0.6667, 0.505], ["N", 0.3333, 0.1667, 0.505], ["N", 0.5, 0.5, 0.505], ["N", 0.6667, 0.8333, 0.505], ["N", 0.5, 0.0, 0.505], ["N", 0.6667, 0.3333, 0.505], ["N", 0.8333, 0.6667, 0.505], ["N", 0.8333, 0.1667, 0.505], ["Ga", 0.0, 0.5, 0.4652], ["Ga", 0.1667, 0.8333, 0.4652], ["Ga", 0.0, 0.0, 0.4652], ["Ga", 0.1667, 0.3333, 0.4652], ["Ga", 0.3333, 0.6667, 0.4652], ["Ga", 0.3333, 0.1667, 0.4652], ["Ga", 0.5, 0.5, 0.4652], ["Ga", 0.6667, 0.8333, 0.4652], ["Ga", 0.5, 0.0, 0.4652], ["Ga", 0.6667, 0.3333, 0.4652], ["Ga", 0.8333, 0.6667, 0.4652], ["Ga", 0.8333, 0.1667, 0.4652], ["N", 0.1667, 0.6667, 0.4521], ["N", 0.3333, 1.0, 0.4521], ["N", 0.1667, 0.1667, 0.4521], ["N", 0.3333, 0.5, 0.4521], ["N", 0.5, 0.8333, 0.4521], ["N", 0.5, 0.3333, 0.4521], ["N", 0.6667, 0.6667, 0.4521], ["N", 0.8333, 1.0, 0.4521], ["N", 0.6667, 0.1667, 0.4521], ["N", 0.8333, 0.5, 0.4521], ["N", 0.0, 0.8333, 0.4521], ["N", 1.0, 0.3333, 0.4521], ["Ga", 0.1667, 0.6667, 0.4123], ["Ga", 0.3333, 1.0, 0.4123], ["Ga", 0.1667, 0.1667, 0.4123], ["Ga", 0.3333, 0.5, 0.4123], ["Ga", 0.5, 0.8333, 0.4123], ["Ga", 0.5, 0.3333, 0.4123], ["Ga", 0.6667, 0.6667, 0.4123], ["Ga", 0.8333, 1.0, 0.4123], ["Ga", 0.6667, 0.1667, 0.4123], ["Ga", 0.8333, 0.5, 0.4123], ["Ga", 0.0, 0.8333, 0.4123], ["Ga", 1.0, 0.3333, 0.4123], ["N", 0.0, 0.5, 0.3993], ["N", 0.1667, 0.8333, 0.3993], ["N", 0.0, 0.0, 0.3993], ["N", 0.1667, 0.3333, 0.3993], ["N", 0.3333, 0.6667, 0.3993], ["N", 0.3333, 0.1667, 0.3993], ["N", 0.5, 0.5, 0.3993], ["N", 0.6667, 0.8333, 0.3993], ["N", 0.5, 0.0, 0.3993], ["N", 0.6667, 0.3333, 0.3993], ["N", 0.8333, 0.6667, 0.3993], ["N", 0.8333, 0.1667, 0.3993], ["Ga", 0.0, 0.5, 0.3595], ["Ga", 0.1667, 0.8333, 0.3595], ["Ga", 0.0, 0.0, 0.3595], ["Ga", 0.1667, 0.3333, 0.3595], ["Ga", 0.3333, 0.6667, 0.3595], ["Ga", 0.3333, 0.1667, 0.3595], ["Ga", 0.5, 0.5, 0.3595], ["Ga", 0.6667, 0.8333, 0.3595], ["Ga", 0.5, 0.0, 0.3595], ["Ga", 0.6667, 0.3333, 0.3595], ["Ga", 0.8333, 0.6667, 0.3595], ["Ga", 0.8333, 0.1667, 0.3595], ["N", 0.1667, 0.6667, 0.3465], ["N", 0.3333, 1.0, 0.3465], ["N", 0.1667, 0.1667, 0.3465], ["N", 0.3333, 0.5, 0.3465], ["N", 0.5, 0.8333, 0.3465], ["N", 0.5, 0.3333, 0.3465], ["N", 0.6667, 0.6667, 0.3465], ["N", 0.8333, 1.0, 0.3465], ["N", 0.6667, 0.1667, 0.3465], ["N", 0.8333, 0.5, 0.3465], ["N", 0.0, 0.8333, 0.3465], ["N", 1.0, 0.3333, 0.3465], ["H", 0.3333, 1.0, 0.3257], ["H", 0.1667, 0.1667, 0.3257], ["H", 0.3333, 0.5, 0.3257], ["H", 0.5, 0.8333, 0.3257], ["H", 0.6667, 0.6667, 0.3257], ["H", 0.6667, 0.1667, 0.3257], ["H", 0.8333, 0.5, 0.3257], ["H", 0.0, 0.8333, 0.3257], ["H", 1.0, 0.3333, 0.3257], ["Ga", 0.9935, 0.4919, 0.0002], ["Ga", 0.1694, 0.8333, 0.0009], ["Ga", 0.001, 0.9946, 0.9987], ["Ga", 0.1689, 0.3331, 0.0017], ["Ga", 0.3375, 0.6736, 0.0003], ["Ga", 0.3364, 0.167, 0.0051], ["Ga", 0.5047, 0.5075, 0.9989], ["Ga", 0.6676, 0.8307, 0.9996], ["Ga", 0.5105, 0.0049, 0.9978], ["Ga", 0.6655, 0.3321, 0.0003], ["Ga", 0.8423, 0.6707, 0.9997], ["Ga", 0.8364, 0.1644, 0.0028], ["N", 0.1628, 0.6616, 0.0121], ["N", 0.3409, 0.001, 0.0123], ["N", 0.1666, 0.1634, 0.0128], ["N", 0.335, 0.5036, 0.0123], ["N", 0.5055, 0.8389, 0.0133], ["N", 0.4996, 0.3384, 0.013], ["N", 0.6736, 0.6671, 0.0128], ["N", 0.8364, 0.9963, 0.0125], ["N", 0.6716, 0.1696, 0.0139], ["N", 0.8317, 0.4994, 0.0126], ["N", 0.0049, 0.8351, 0.0146], ["N", 0.004, 0.3332, 0.0142], ["Ga", 0.1657, 0.6654, 0.0525], ["Ga", 0.3349, 0.9988, 0.053], ["Ga", 0.1649, 0.1653, 0.0533], ["Ga", 0.3341, 0.5012, 0.0526], ["Ga", 0.5015, 0.835, 0.0527], ["Ga", 0.5013, 0.3358, 0.0533], ["Ga", 0.6682, 0.667, 0.0525], ["Ga", 0.8335, 0.9984, 0.0526], ["Ga", 0.6666, 0.1667, 0.0531], ["Ga", 0.8331, 0.5006, 0.0526], ["Ga", 1.0, 0.8334, 0.0533], ["Ga", 0.0005, 0.3339, 0.0535], ["N", 0.0, 0.5, 0.0659], ["N", 0.1667, 0.8333, 0.0659], ["N", 0.0, 0.0, 0.0659], ["N", 0.1667, 0.3333, 0.0659], ["N", 0.3333, 0.6667, 0.0659], ["N", 0.3333, 0.1667, 0.0659], ["N", 0.5, 0.5, 0.0659], ["N", 0.6667, 0.8333, 0.0659], ["N", 0.5, 0.0, 0.0659], ["N", 0.6667, 0.3333, 0.0659], ["N", 0.8333, 0.6667, 0.0659], ["N", 0.8333, 0.1667, 0.0659], ["Ga", 0.0, 0.5, 0.1057], ["Ga", 0.1667, 0.8333, 0.1057], ["Ga", 0.0, 0.0, 0.1057], ["Ga", 0.1667, 0.3333, 0.1057], ["Ga", 0.3333, 0.6667, 0.1057], ["Ga", 0.3333, 0.1667, 0.1057], ["Ga", 0.5, 0.5, 0.1057], ["Ga", 0.6667, 0.8333, 0.1057], ["Ga", 0.5, 0.0, 0.1057], ["Ga", 0.6667, 0.3333, 0.1057], ["Ga", 0.8333, 0.6667, 0.1057], ["Ga", 0.8333, 0.1667, 0.1057], ["N", 0.1667, 0.6667, 0.1187], ["N", 0.3333, 1.0, 0.1187], ["N", 0.1667, 0.1667, 0.1187], ["N", 0.3333, 0.5, 0.1187], ["N", 0.5, 0.8333, 0.1187], ["N", 0.5, 0.3333, 0.1187], ["N", 0.6667, 0.6667, 0.1187], ["N", 0.8333, 1.0, 0.1187], ["N", 0.6667, 0.1667, 0.1187], ["N", 0.8333, 0.5, 0.1187], ["N", 0.0, 0.8333, 0.1187], ["N", 1.0, 0.3333, 0.1187], ["Ga", 0.1667, 0.6667, 0.1585], ["Ga", 0.3333, 1.0, 0.1585], ["Ga", 0.1667, 0.1667, 0.1585], ["Ga", 0.3333, 0.5, 0.1585], ["Ga", 0.5, 0.8333, 0.1585], ["Ga", 0.5, 0.3333, 0.1585], ["Ga", 0.6667, 0.6667, 0.1585], ["Ga", 0.8333, 1.0, 0.1585], ["Ga", 0.6667, 0.1667, 0.1585], ["Ga", 0.8333, 0.5, 0.1585], ["Ga", 0.0, 0.8333, 0.1585], ["Ga", 1.0, 0.3333, 0.1585], ["N", 0.0, 0.5, 0.1715], ["N", 0.1667, 0.8333, 0.1715], ["N", 0.0, 0.0, 0.1715], ["N", 0.1667, 0.3333, 0.1715], ["N", 0.3333, 0.6667, 0.1715], ["N", 0.3333, 0.1667, 0.1715], ["N", 0.5, 0.5, 0.1715], ["N", 0.6667, 0.8333, 0.1715], ["N", 0.5, 0.0, 0.1715], ["N", 0.6667, 0.3333, 0.1715], ["N", 0.8333, 0.6667, 0.1715], ["N", 0.8333, 0.1667, 0.1715], ["Ga", 0.0, 0.5, 0.2114], ["Ga", 0.1667, 0.8333, 0.2114], ["Ga", 0.0, 0.0, 0.2114], ["Ga", 0.1667, 0.3333, 0.2114], ["Ga", 0.3333, 0.6667, 0.2114], ["Ga", 0.3333, 0.1667, 0.2114], ["Ga", 0.5, 0.5, 0.2114], ["Ga", 0.6667, 0.8333, 0.2114], ["Ga", 0.5, 0.0, 0.2114], ["Ga", 0.6667, 0.3333, 0.2114], ["Ga", 0.8333, 0.6667, 0.2114], ["Ga", 0.8333, 0.1667, 0.2114], ["N", 0.1667, 0.6667, 0.2244], ["N", 0.3333, 1.0, 0.2244], ["N", 0.1667, 0.1667, 0.2244], ["N", 0.3333, 0.5, 0.2244], ["N", 0.5, 0.8333, 0.2244], ["N", 0.5, 0.3333, 0.2244], ["N", 0.6667, 0.6667, 0.2244], ["N", 0.8333, 1.0, 0.2244], ["N", 0.6667, 0.1667, 0.2244], ["N", 0.8333, 0.5, 0.2244], ["N", 0.0, 0.8333, 0.2244], ["N", 1.0, 0.3333, 0.2244], ["H", 0.3333, 1.0, 0.2451], ["H", 0.1667, 0.1667, 0.2451], ["H", 0.3333, 0.5, 0.2451], ["H", 0.5, 0.8333, 0.2451], ["H", 0.6667, 0.6667, 0.2451], ["H", 0.6667, 0.1667, 0.2451], ["H", 0.8333, 0.5, 0.2451], ["H", 0.0, 0.8333, 0.2451], ["H", 1.0, 0.3333, 0.2451], ["O", 0.6699, 0.8028, 0.6076], ["O", 0.9472, 0.7639, 0.699], ["O", 0.5322, 0.6573, 0.7597], ["P", 0.4956, 0.3191, 0.62], ["O", 0.8169, 0.4544, 0.8849], ["O", 0.2386, 0.3347, 0.9174], ["O", 0.8001, 0.1241, 0.6058], ["P", 0.8812, 0.2889, 0.948], ["O", 0.0351, 0.8764, 0.7455], ["P", 0.6547, 0.8304, 0.6373], ["O", 0.9675, 0.2151, 0.6447], ["O", 0.6525, 0.8069, 0.963], ["P", 0.8748, 0.1522, 0.8622], ["P", 0.9778, 0.8779, 0.6741], ["O", 0.3568, 0.7488, 0.9659], ["O", 0.7286, 0.1079, 0.8496], ["O", 0.7104, 0.3645, 0.7363], ["P", 0.59, 0.6754, 0.9441], ["O", 0.781, 0.7708, 0.7341], ["Si", 0.7997, 0.4248, 0.8136], ["O", 0.4917, 0.2647, 0.7067], ["O", 0.6688, 0.2866, 0.8251], ["O", 0.3011, 0.839, 0.6448], ["P", 0.8234, 0.471, 0.7539], ["O", 0.198, 0.4668, 0.8824], ["P", 0.4605, 0.6302, 0.6813], ["O", 0.6149, 0.8272, 0.8079], ["O", 0.4995, 0.5432, 0.9627], ["O", 0.6117, 0.296, 0.6052], ["O", 0.9587, 0.0946, 0.845], ["O", 0.2553, 0.8591, 0.8236], ["Si", 0.0667, 0.8577, 0.8882], ["O", 0.868, 0.1187, 0.8911], ["P", 0.6152, 0.402, 0.71], ["O", 0.9955, 0.0075, 0.6852], ["O", 0.4897, 0.1613, 0.9221], ["O", 0.3546, 0.7519, 0.7861], ["O", 0.516, 0.4628, 0.6078], ["O", 0.9193, 0.4087, 0.6317], ["O", 0.4119, 0.5758, 0.8024], ["O", 0.0543, 0.5798, 0.8615], ["O", 0.2457, 0.9164, 0.7727], ["O", 0.816, 0.0805, 0.7934], ["O", 0.226, 0.5224, 0.9459], ["O", 0.1103, 0.3677, 0.6075], ["O", 0.4668, 0.6865, 0.9275], ["Si", 0.0472, 0.4948, 0.7844], ["P", 0.2047, 0.8907, 0.7413], ["O", 0.1678, 0.4538, 0.7825], ["O", 0.2181, 0.8975, 0.876], ["O", 0.1541, 0.2912, 0.9645], ["Si", 0.0981, 0.0941, 0.8569], ["O", 0.5889, 0.5023, 0.7298], ["P", 0.1533, 0.8254, 0.6404], ["O", 0.3506, 0.2034, 0.6069], ["O", 0.2821, 0.0141, 0.7243], ["O", 0.0075, 0.321, 0.9281], ["O", 0.9447, 0.7169, 0.8737], ["O", 0.0936, 0.6544, 0.791], ["O", 0.4435, 0.9666, 0.6052], ["O", 0.1624, 0.8545, 0.9641], ["P", 0.6686, 0.9736, 0.7923], ["P", 0.9146, 0.7645, 0.7296], ["O", 0.2672, 0.7321, 0.9166], ["O", 0.5561, 0.7092, 0.7068], ["Si", 0.1016, 0.4652, 0.8565], ["O", 0.4574, 0.0722, 0.8491], ["O", 0.3855, 0.7009, 0.6725], ["O", 0.8597, 0.1669, 0.9656], ["O", 0.8402, 0.5821, 0.6113], ["P", 0.2828, 0.3879, 0.885], ["O", 0.9496, 0.4481, 0.7564], ["Si", 0.2872, 0.9744, 0.8467], ["O", 0.9291, 0.4231, 0.9644], ["O", 0.0396, 0.8307, 0.9214], ["O", 0.3557, 0.7071, 0.6086], ["O", 0.7482, 0.2457, 0.9315], ["O", 0.5013, 0.3106, 0.6492], ["O", 0.0624, 0.5904, 0.5999], ["O", 0.7901, 0.9736, 0.6451], ["O", 0.687, 0.6683, 0.9253], ["P", 0.8886, 0.0901, 0.6248], ["O", 0.7701, 0.4747, 0.7834], ["O", 0.6166, 0.7158, 0.6568], ["O", 0.5904, 0.904, 0.7658], ["O", 0.8813, 0.6194, 0.7418], ["O", 0.5559, 0.0549, 0.9618], ["Si", 0.6074, 0.656, 0.7325], ["O", 0.4217, 0.4839, 0.6801], ["P", 0.9545, 0.5583, 0.6222], ["Si", 0.2443, 0.7993, 0.793], ["O", 0.8445, 0.5501, 0.836], ["O", 0.6128, 0.3044, 0.9646], ["O", 0.9825, 0.0503, 0.6094], ["O", 0.5729, 0.0301, 0.8063], ["O", 0.1474, 0.469, 0.6565], ["O", 0.9633, 0.3136, 0.8557], ["O", 0.1412, 0.9057, 0.6641], ["P", 0.0564, 0.3768, 0.6358], ["O", 0.7266, 0.4867, 0.6904], ["O", 0.4324, 0.4669, 0.8821], ["O", 0.1995, 0.0563, 0.8396], ["O", 0.0429, 0.6647, 0.6454], ["O", 0.2422, 0.3204, 0.8148], ["O", 0.9324, 0.4049, 0.8078], ["P", 0.9043, 0.5644, 0.8658], ["O", 0.1453, 0.8654, 0.6112], ["O", 0.197, 0.2487, 0.8705], ["O", 0.0396, 0.9845, 0.8822], ["O", 0.2039, 0.5169, 0.8308], ["O", 0.8946, 0.8004, 0.6501], ["O", 0.5477, 0.8879, 0.6391], ["P", 0.1598, 0.3673, 0.9386], ["Si", 0.6053, 0.1237, 0.8333], ["P", 0.5856, 0.1848, 0.9442], ["O", 0.1673, 0.7466, 0.7336], ["P", 0.0245, 0.835, 0.9521], ["O", 0.9016, 0.6973, 0.9633], ["Si", 0.4934, 0.7343, 0.7839], ["P", 0.3329, 0.6891, 0.9368], ["O", 0.007, 0.9597, 0.9615], ["P", 0.4095, 0.8442, 0.6237], ["P", 0.2639, 0.4576, 0.8073]]}, "definitions": "The barrier for holes is the channel's valence edge less the insulator's, and that for electrons is the insulator's conduction edge less the channel's. By our own rule, the glass's valence edge passes over one filled level for every 20 anions, which in oxides usually puts it 0.2 to 0.7 eV under the highest, and with nitrogen can put it further. Its conduction edge passes over up to as many empty levels that are spread over fewer than ten atoms.", "notes_on_the_results": {"why_null": "Most of this design's stacks have no gap, so charge can cross their interfaces and pin the line-up. The mean barriers are left null, as are those of each stack with no gap."}, "run_times": ["r²SCAN and HSE06 on the channel's crystal (4 atoms): 11 s on 16 vCPUs (Intel Xeon).", "melt, quench and vibrations of the glass with PET-MAD, 6 runs (114 atoms): 2,326 to 2,442 s each on 4 vCPUs (AMD EPYC).", "r²SCAN relaxation of the glass in the DFT code, 5 runs (114 atoms): 423 to 877 s each on 16 vCPUs (AMD EPYC, Intel Xeon).", "levels of the glass in the DFT code, once with HSE06 and twice with dielectric-dependent PBE0, 5 runs (114 atoms): 280 to 1,039 s each on 16 vCPUs (AMD EPYC, Intel Xeon).", "r²SCAN relaxation of the glass in the DFT code, with no result: 3,830 s on 16 vCPUs (AMD EPYC).", "melt and quench of the insulator on the channel with PET-MAD, 10 runs (291 atoms): 1,271 to 1,742 s each on 16 vCPUs (AMD EPYC).", "r²SCAN relaxation of the stack in the DFT code, 10 runs (381 atoms): 767 to 1,424 s each on 16 vCPUs (Intel Xeon)."]}